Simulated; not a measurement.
{"material": "amorphous Al₀.₅Ta₀.₅O₁.₄₅N₀.₃₆ on GaN", "family": "amorphous insulators on GaN and silicon carbide", "design": {"channel": "GaN", "host": "Al", "guest": "Ta", "share": 0.5, "nitrogen": 0.2}, "what": "one periodic stack of amorphous Al₀.₅Ta₀.₅O₁.₄₅N₀.₃₆ and GaN(0001), with two interfaces", "formula": "Al20Ga120Ta20H18N136O65", "method": "Quenched from the melt with the learned potential PET-MAD, and partly relaxed in r²SCAN with the channel's inner planes held. The barriers use this stack's line-up, HSE06 edges for the channel, and dielectric-dependent PBE0 edges for the vibrating glass. The channel is two mirrored halves, whose backs are capped with hydrogen and face each other across a gap.", "check_against_measurements": {"summary": "Barriers for holes were compared with 18 photoemission values from three groups, mostly of simple oxides on GaN. A change of insulator within one group's values was 0.63 eV off, against 1.03 eV for predicting no change, but among the metal oxides alone it was hardly better than predicting no change. Barriers for electrons failed the same check (1.6 eV off, no better than no change), and oxynitrides, the interface's own dipole and the other properties are unchecked.", "properties": {"barrier for holes": {"bar": "missed, with an error in a change of 0.63 eV, where 0.5 was allowed and predicting no change gives 1.03", "least_change_taken_as_resolved": "0.65 eV"}}, "failed": {"barrier for electrons": "an error in a change of 1.63 eV, against a bar of 0.50 and 1.60 for predicting no change"}}, "caveats": ["The hybrid's gaps of these glasses can miss those of real films by about 2 eV either way. Silica's is 9.9 eV against a measured 8.9 (Afanas'ev and Stesmans, 2000), and MgO's barriers on GaN are 2.3 eV for holes and 0.1 for electrons, against a measured 1.2 and 2.8 (Supardan and colleagues, 2019)."], "caution": "Some of these results are doubtful; see the notes after them.", "against_photoemission": "This very pair wasn't compared. In the check's Al₂O₃ on GaN, the insulator's conduction edge over the channel's valence edge is 0.13 eV above the median of 3 series of measurements (whose values span 0.8 eV), and the barrier for holes is within 0.1 eV of the median of 2 series of measurements (whose values span 0.8 eV). In the check's Al₀.₆₄Ti₀.₃₆O₁.₆₈ on GaN, the insulator's conduction edge over the channel's valence edge is 1.55 eV above one group's measured value, and the barrier for holes is 0.66 eV above one group's measured value. In the check's Ta₂O₅ on GaN, the insulator's conduction edge over the channel's valence edge is 0.78 eV above one group's measured value, and the barrier for holes is 0.44 eV above one group's measured value. Nitrogen moves the valence edge, and this design may miss by another amount.", "quench_ps": 13.8, "barriers_ev": {"electrons": 1.472, "holes": 0.144}, "r2scan_gap_at_one_k_point_ev": 1.882, "largest_force_left_ev_angstrom": 0.085, "structure_from_learned_potential": {"lattice_angstrom": [[9.567, 5.524, 0.0], [-9.567, 5.524, 0.0], [0.0, 0.0, 46.236]], "sites_fractional": [["Ga", 0.0012, 0.5034, 0.6079], ["Ga", 0.1693, 0.8383, 0.6062], ["Ga", 0.0007, 0.9992, 0.606], ["Ga", 0.1667, 0.3331, 0.6042], ["Ga", 0.3399, 0.6713, 0.604], ["Ga", 0.3377, 0.1697, 0.6061], ["Ga", 0.5038, 0.5017, 0.6064], ["Ga", 0.6718, 0.8341, 0.6069], ["Ga", 0.5049, 0.0012, 0.6071], ["Ga", 0.6658, 0.3315, 0.6069], ["Ga", 0.835, 0.6659, 0.6081], ["Ga", 0.8355, 0.1647, 0.6073], ["N", 0.1712, 0.6714, 0.5928], ["N", 0.3387, 0.003, 0.5935], ["N", 0.1686, 0.1663, 0.5929], ["N", 0.3369, 0.5019, 0.5924], ["N", 0.5059, 0.836, 0.5923], ["N", 0.5004, 0.3343, 0.592], ["N", 0.6698, 0.6672, 0.5932], ["N", 0.8363, 0.9996, 0.5923], ["N", 0.6699, 0.1662, 0.5935], ["N", 0.8331, 0.4972, 0.5933], ["N", 0.0015, 0.8343, 0.5923], ["N", 0.9985, 0.3347, 0.593], ["Ga", 0.1667, 0.6671, 0.5506], ["Ga", 0.3341, 0.0002, 0.5508], ["Ga", 0.1668, 0.166, 0.5504], ["Ga", 0.3344, 0.5003, 0.5502], ["Ga", 0.5014, 0.8341, 0.5503], ["Ga", 0.5001, 0.3335, 0.5504], ["Ga", 0.6676, 0.6669, 0.551], ["Ga", 0.8337, 0.9999, 0.5505], ["Ga", 0.6673, 0.1667, 0.5511], ["Ga", 0.8333, 0.4996, 0.5512], ["Ga", 0.9996, 0.8331, 0.5506], ["Ga", 0.9988, 0.3336, 0.5508], ["N", 0.0, 0.5, 0.5368], ["N", 0.1667, 0.8333, 0.5368], ["N", 0.0, 0.0, 0.5368], ["N", 0.1667, 0.3333, 0.5368], ["N", 0.3333, 0.6667, 0.5368], ["N", 0.3333, 0.1667, 0.5368], ["N", 0.5, 0.5, 0.5368], ["N", 0.6667, 0.8333, 0.5368], ["N", 0.5, 0.0, 0.5368], ["N", 0.6667, 0.3333, 0.5368], ["N", 0.8333, 0.6667, 0.5368], ["N", 0.8333, 0.1667, 0.5368], ["Ga", 0.0, 0.5, 0.4945], ["Ga", 0.1667, 0.8333, 0.4945], ["Ga", 0.0, 0.0, 0.4945], ["Ga", 0.1667, 0.3333, 0.4945], ["Ga", 0.3333, 0.6667, 0.4945], ["Ga", 0.3333, 0.1667, 0.4945], ["Ga", 0.5, 0.5, 0.4945], ["Ga", 0.6667, 0.8333, 0.4945], ["Ga", 0.5, 0.0, 0.4945], ["Ga", 0.6667, 0.3333, 0.4945], ["Ga", 0.8333, 0.6667, 0.4945], ["Ga", 0.8333, 0.1667, 0.4945], ["N", 0.1667, 0.6667, 0.4806], ["N", 0.3333, 1.0, 0.4806], ["N", 0.1667, 0.1667, 0.4806], ["N", 0.3333, 0.5, 0.4806], ["N", 0.5, 0.8333, 0.4806], ["N", 0.5, 0.3333, 0.4806], ["N", 0.6667, 0.6667, 0.4806], ["N", 0.8333, 1.0, 0.4806], ["N", 0.6667, 0.1667, 0.4806], ["N", 0.8333, 0.5, 0.4806], ["N", 0.0, 0.8333, 0.4806], ["N", 1.0, 0.3333, 0.4806], ["Ga", 0.1667, 0.6667, 0.4383], ["Ga", 0.3333, 1.0, 0.4383], ["Ga", 0.1667, 0.1667, 0.4383], ["Ga", 0.3333, 0.5, 0.4383], ["Ga", 0.5, 0.8333, 0.4383], ["Ga", 0.5, 0.3333, 0.4383], ["Ga", 0.6667, 0.6667, 0.4383], ["Ga", 0.8333, 1.0, 0.4383], ["Ga", 0.6667, 0.1667, 0.4383], ["Ga", 0.8333, 0.5, 0.4383], ["Ga", 0.0, 0.8333, 0.4383], ["Ga", 1.0, 0.3333, 0.4383], ["N", 0.0, 0.5, 0.4245], ["N", 0.1667, 0.8333, 0.4245], ["N", 0.0, 0.0, 0.4245], ["N", 0.1667, 0.3333, 0.4245], ["N", 0.3333, 0.6667, 0.4245], ["N", 0.3333, 0.1667, 0.4245], ["N", 0.5, 0.5, 0.4245], ["N", 0.6667, 0.8333, 0.4245], ["N", 0.5, 0.0, 0.4245], ["N", 0.6667, 0.3333, 0.4245], ["N", 0.8333, 0.6667, 0.4245], ["N", 0.8333, 0.1667, 0.4245], ["Ga", 0.0, 0.5, 0.3821], ["Ga", 0.1667, 0.8333, 0.3821], ["Ga", 0.0, 0.0, 0.3821], ["Ga", 0.1667, 0.3333, 0.3821], ["Ga", 0.3333, 0.6667, 0.3821], ["Ga", 0.3333, 0.1667, 0.3821], ["Ga", 0.5, 0.5, 0.3821], ["Ga", 0.6667, 0.8333, 0.3821], ["Ga", 0.5, 0.0, 0.3821], ["Ga", 0.6667, 0.3333, 0.3821], ["Ga", 0.8333, 0.6667, 0.3821], ["Ga", 0.8333, 0.1667, 0.3821], ["N", 0.1667, 0.6667, 0.3683], ["N", 0.3333, 1.0, 0.3683], ["N", 0.1667, 0.1667, 0.3683], ["N", 0.3333, 0.5, 0.3683], ["N", 0.5, 0.8333, 0.3683], ["N", 0.5, 0.3333, 0.3683], ["N", 0.6667, 0.6667, 0.3683], ["N", 0.8333, 1.0, 0.3683], ["N", 0.6667, 0.1667, 0.3683], ["N", 0.8333, 0.5, 0.3683], ["N", 0.0, 0.8333, 0.3683], ["N", 1.0, 0.3333, 0.3683], ["H", 0.3333, 1.0, 0.3462], ["H", 0.1667, 0.1667, 0.3462], ["H", 0.3333, 0.5, 0.3462], ["H", 0.5, 0.8333, 0.3462], ["H", 0.6667, 0.6667, 0.3462], ["H", 0.6667, 0.1667, 0.3462], ["H", 0.8333, 0.5, 0.3462], ["H", 0.0, 0.8333, 0.3462], ["H", 1.0, 0.3333, 0.3462], ["Ga", 0.0025, 0.504, 0.9982], ["Ga", 0.1676, 0.8327, 0.9975], ["Ga", 0.0078, 0.0099, 0.9989], ["Ga", 0.1703, 0.341, 0.0017], ["Ga", 0.3313, 0.6664, 0.9993], ["Ga", 0.3352, 0.1717, 0.0041], ["Ga", 0.502, 0.4981, 0.9996], ["Ga", 0.6721, 0.8357, 0.0005], ["Ga", 0.5038, 0.0029, 0.007], ["Ga", 0.6685, 0.3341, 0.0001], ["Ga", 0.8323, 0.6684, 0.999], ["Ga", 0.8289, 0.1631, 0.9999], ["N", 0.1658, 0.6686, 0.0139], ["N", 0.3333, 0.9996, 0.014], ["N", 0.1687, 0.172, 0.0154], ["N", 0.3401, 0.5068, 0.0141], ["N", 0.502, 0.834, 0.0131], ["N", 0.5035, 0.3349, 0.0154], ["N", 0.6673, 0.6663, 0.0144], ["N", 0.8391, 0.0006, 0.0139], ["N", 0.6674, 0.1695, 0.0157], ["N", 0.8361, 0.5034, 0.0132], ["N", 0.0018, 0.8377, 0.0117], ["N", 0.9951, 0.3341, 0.013], ["Ga", 0.1658, 0.6665, 0.0558], ["Ga", 0.3316, 0.999, 0.057], ["Ga", 0.1658, 0.167, 0.057], ["Ga", 0.335, 0.5011, 0.0562], ["Ga", 0.5001, 0.8313, 0.0566], ["Ga", 0.5015, 0.3347, 0.0569], ["Ga", 0.667, 0.6659, 0.0561], ["Ga", 0.8346, 0.0, 0.0561], ["Ga", 0.6684, 0.1688, 0.0575], ["Ga", 0.8345, 0.501, 0.0556], ["Ga", 0.9999, 0.8338, 0.055], ["Ga", 0.9989, 0.334, 0.0557], ["N", 0.0, 0.5, 0.07], ["N", 0.1667, 0.8333, 0.07], ["N", 0.0, 0.0, 0.07], ["N", 0.1667, 0.3333, 0.07], ["N", 0.3333, 0.6667, 0.07], ["N", 0.3333, 0.1667, 0.07], ["N", 0.5, 0.5, 0.07], ["N", 0.6667, 0.8333, 0.07], ["N", 0.5, 0.0, 0.07], ["N", 0.6667, 0.3333, 0.07], ["N", 0.8333, 0.6667, 0.07], ["N", 0.8333, 0.1667, 0.07], ["Ga", 0.0, 0.5, 0.1123], ["Ga", 0.1667, 0.8333, 0.1123], ["Ga", 0.0, 0.0, 0.1123], ["Ga", 0.1667, 0.3333, 0.1123], ["Ga", 0.3333, 0.6667, 0.1123], ["Ga", 0.3333, 0.1667, 0.1123], ["Ga", 0.5, 0.5, 0.1123], ["Ga", 0.6667, 0.8333, 0.1123], ["Ga", 0.5, 0.0, 0.1123], ["Ga", 0.6667, 0.3333, 0.1123], ["Ga", 0.8333, 0.6667, 0.1123], ["Ga", 0.8333, 0.1667, 0.1123], ["N", 0.1667, 0.6667, 0.1262], ["N", 0.3333, 1.0, 0.1262], ["N", 0.1667, 0.1667, 0.1262], ["N", 0.3333, 0.5, 0.1262], ["N", 0.5, 0.8333, 0.1262], ["N", 0.5, 0.3333, 0.1262], ["N", 0.6667, 0.6667, 0.1262], ["N", 0.8333, 1.0, 0.1262], ["N", 0.6667, 0.1667, 0.1262], ["N", 0.8333, 0.5, 0.1262], ["N", 0.0, 0.8333, 0.1262], ["N", 1.0, 0.3333, 0.1262], ["Ga", 0.1667, 0.6667, 0.1685], ["Ga", 0.3333, 1.0, 0.1685], ["Ga", 0.1667, 0.1667, 0.1685], ["Ga", 0.3333, 0.5, 0.1685], ["Ga", 0.5, 0.8333, 0.1685], ["Ga", 0.5, 0.3333, 0.1685], ["Ga", 0.6667, 0.6667, 0.1685], ["Ga", 0.8333, 1.0, 0.1685], ["Ga", 0.6667, 0.1667, 0.1685], ["Ga", 0.8333, 0.5, 0.1685], ["Ga", 0.0, 0.8333, 0.1685], ["Ga", 1.0, 0.3333, 0.1685], ["N", 0.0, 0.5, 0.1824], ["N", 0.1667, 0.8333, 0.1824], ["N", 0.0, 0.0, 0.1824], ["N", 0.1667, 0.3333, 0.1824], ["N", 0.3333, 0.6667, 0.1824], ["N", 0.3333, 0.1667, 0.1824], ["N", 0.5, 0.5, 0.1824], ["N", 0.6667, 0.8333, 0.1824], ["N", 0.5, 0.0, 0.1824], ["N", 0.6667, 0.3333, 0.1824], ["N", 0.8333, 0.6667, 0.1824], ["N", 0.8333, 0.1667, 0.1824], ["Ga", 0.0, 0.5, 0.2247], ["Ga", 0.1667, 0.8333, 0.2247], ["Ga", 0.0, 0.0, 0.2247], ["Ga", 0.1667, 0.3333, 0.2247], ["Ga", 0.3333, 0.6667, 0.2247], ["Ga", 0.3333, 0.1667, 0.2247], ["Ga", 0.5, 0.5, 0.2247], ["Ga", 0.6667, 0.8333, 0.2247], ["Ga", 0.5, 0.0, 0.2247], ["Ga", 0.6667, 0.3333, 0.2247], ["Ga", 0.8333, 0.6667, 0.2247], ["Ga", 0.8333, 0.1667, 0.2247], ["N", 0.1667, 0.6667, 0.2385], ["N", 0.3333, 1.0, 0.2385], ["N", 0.1667, 0.1667, 0.2385], ["N", 0.3333, 0.5, 0.2385], ["N", 0.5, 0.8333, 0.2385], ["N", 0.5, 0.3333, 0.2385], ["N", 0.6667, 0.6667, 0.2385], ["N", 0.8333, 1.0, 0.2385], ["N", 0.6667, 0.1667, 0.2385], ["N", 0.8333, 0.5, 0.2385], ["N", 0.0, 0.8333, 0.2385], ["N", 1.0, 0.3333, 0.2385], ["H", 0.3333, 1.0, 0.2606], ["H", 0.1667, 0.1667, 0.2606], ["H", 0.3333, 0.5, 0.2606], ["H", 0.5, 0.8333, 0.2606], ["H", 0.6667, 0.6667, 0.2606], ["H", 0.6667, 0.1667, 0.2606], ["H", 0.8333, 0.5, 0.2606], ["H", 0.0, 0.8333, 0.2606], ["H", 1.0, 0.3333, 0.2606], ["Ta", 0.4948, 0.3364, 0.6675], ["N", 0.8381, 0.3257, 0.8707], ["O", 0.3857, 0.0806, 0.9206], ["O", 0.324, 0.1914, 0.8561], ["Ta", 0.8645, 0.0143, 0.6729], ["O", 0.846, 0.4847, 0.8122], ["O", 0.9028, 0.3031, 0.7323], ["O", 0.7562, 0.0907, 0.9652], ["O", 0.6969, 0.674, 0.8979], ["O", 0.5029, 0.0642, 0.8648], ["O", 0.3965, 0.8208, 0.7003], ["Al", 0.3667, 0.8, 0.7378], ["N", 0.2003, 0.8882, 0.8517], ["N", 0.5231, 0.7768, 0.867], ["Ta", 0.198, 0.012, 0.9383], ["O", 0.2676, 0.8714, 0.7489], ["Al", 0.1834, 0.7733, 0.8203], ["O", 0.167, 0.3536, 0.6435], ["Al", 0.1703, 0.0139, 0.6613], ["O", 0.6393, 0.4058, 0.8492], ["O", 0.3724, 0.8854, 0.8128], ["O", 0.747, 0.6352, 0.796], ["O", 0.9073, 0.8989, 0.8627], ["Al", 0.9055, 0.636, 0.7838], ["O", 0.5307, 0.7198, 0.8027], ["Al", 0.7734, 0.0811, 0.9293], ["O", 0.988, 0.5355, 0.7694], ["O", 0.3496, 0.6312, 0.7464], ["O", 0.9101, 0.7188, 0.7502], ["O", 0.84, 0.1274, 0.646], ["Ta", 0.5366, 0.8931, 0.7982], ["O", 0.3467, 0.3279, 0.6957], ["Al", 0.6918, 0.1391, 0.8715], ["O", 0.1676, 0.0307, 0.699], ["Ta", 0.013, 0.3507, 0.885], ["Ta", 0.6376, 0.3853, 0.8087], ["O", 0.9833, 0.1565, 0.6967], ["O", 0.5117, 0.6503, 0.6984], ["N", 0.9722, 0.0328, 0.8062], ["Al", 0.6827, 0.784, 0.7133], ["O", 0.197, 0.223, 0.9099], ["N", 0.6847, 0.3762, 0.7638], ["O", 0.0416, 0.7276, 0.6974], ["Al", 0.8257, 0.4972, 0.9445], ["O", 0.4851, 0.3518, 0.9036], ["O", 0.1137, 0.9974, 0.7529], ["Ta", 0.3734, 0.6321, 0.8892], ["N", 0.6755, 0.3315, 0.9594], ["O", 0.7651, 0.4718, 0.9101], ["N", 0.1734, 0.8504, 0.9564], ["Al", 0.5481, 0.3476, 0.7383], ["O", 0.3827, 0.185, 0.7413], ["Al", 0.0108, 0.6872, 0.6609], ["O", 0.2922, 0.6739, 0.9612], ["O", 0.3462, 0.8079, 0.9081], ["Ta", 0.5077, 0.3052, 0.9409], ["O", 0.6123, 0.2965, 0.6449], ["Ta", 0.9069, 0.1342, 0.8237], ["Ta", 0.1749, 0.6723, 0.9319], ["Al", 0.2418, 0.1874, 0.7209], ["O", 0.0494, 0.7891, 0.8002], ["O", 0.0636, 0.0672, 0.9588], ["O", 0.6378, 0.0792, 0.9084], ["O", 0.173, 0.3692, 0.9637], ["Ta", 0.9894, 0.0672, 0.8903], ["O", 0.4663, 0.6339, 0.9218], ["Ta", 0.3636, 0.072, 0.8367], ["O", 0.9967, 0.5373, 0.957], ["O", 0.4996, 0.9662, 0.6467], ["N", 0.0416, 0.5439, 0.6482], ["N", 0.0421, 0.2214, 0.8606], ["Al", 0.1056, 0.2353, 0.9408], ["O", 0.059, 0.7139, 0.9066], ["Al", 0.0703, 0.9599, 0.7917], ["O", 0.4905, 0.4757, 0.7455], ["Ta", 0.5859, 0.6135, 0.7793], ["O", 0.7075, 0.0439, 0.8067], ["O", 0.5195, 0.9055, 0.7596], ["O", 0.3593, 0.6693, 0.6466], ["O", 0.1387, 0.6021, 0.824], ["O", 0.7684, 0.0387, 0.8586], ["Al", 0.4529, 0.9885, 0.9014], ["O", 0.3252, 0.1631, 0.6478], ["Al", 0.3368, 0.3121, 0.8831], ["O", 0.2606, 0.0486, 0.7986], ["Al", 1.0, 0.474, 0.8052], ["N", 0.5176, 0.473, 0.9586], ["O", 0.673, 0.8417, 0.6468], ["Al", 0.047, 0.3046, 0.7197], ["N", 0.9572, 0.2147, 0.9168], ["Ta", 0.0337, 0.807, 0.8755], ["O", 0.013, 0.0081, 0.6474], ["O", 0.4975, 0.4312, 0.7997], ["Al", 0.2904, 0.0275, 0.7609], ["Al", 0.7814, 0.4657, 0.8729], ["O", 0.8969, 0.6382, 0.8607], ["O", 0.34, 0.1814, 0.9636], ["Ta", 0.711, 0.8304, 0.8773], ["Ta", 0.6379, 0.6462, 0.9383], ["O", 0.19, 0.301, 0.7374], ["O", 0.8593, 0.6655, 0.6461], ["N", 0.7985, 0.9486, 0.9097], ["N", 0.1597, 0.5329, 0.9017], ["N", 0.8632, 0.8559, 0.7006], ["Ta", 0.5115, 0.8369, 0.6695], ["O", 0.6633, 0.7905, 0.9619], ["O", 0.9703, 0.3049, 0.8045], ["N", 0.0812, 0.9628, 0.9043], ["O", 0.5993, 0.3715, 0.7016], ["N", 0.1806, 0.4743, 0.7012], ["Ta", 0.1843, 0.5098, 0.6615], ["Ta", 0.3561, 0.5044, 0.7206], ["O", 0.5281, 0.1852, 0.8126], ["O", 0.3465, 0.4674, 0.872], ["O", 0.6646, 0.7484, 0.75], ["O", 0.1546, 0.8564, 0.6465], ["Ta", 0.0054, 0.8427, 0.7209], ["Al", 0.8475, 0.3936, 0.7517], ["O", 0.6772, 0.9326, 0.6958], ["O", 0.5101, 0.4842, 0.6463], ["O", 0.8072, 0.6432, 0.9581]]}, "structure_after_r2scan": {"lattice_angstrom": [[9.567, 5.524, 0.0], [-9.567, 5.524, 0.0], [0.0, 0.0, 46.236]], "sites_fractional": [["Ga", 0.9978, 0.5003, 0.6078], ["Ga", 0.1661, 0.8356, 0.6063], ["Ga", 0.9969, 0.9966, 0.6062], ["Ga", 0.1639, 0.3311, 0.6044], ["Ga", 0.3367, 0.6691, 0.604], ["Ga", 0.3343, 0.167, 0.6065], ["Ga", 0.5006, 0.4992, 0.6067], ["Ga", 0.6678, 0.8314, 0.6071], ["Ga", 0.5016, 0.9991, 0.6073], ["Ga", 0.6625, 0.3296, 0.6074], ["Ga", 0.8323, 0.6638, 0.608], ["Ga", 0.8323, 0.162, 0.6078], ["N", 0.1683, 0.6694, 0.5928], ["N", 0.3356, 0.0009, 0.5936], ["N", 0.1657, 0.1642, 0.5931], ["N", 0.3341, 0.5, 0.5924], ["N", 0.5028, 0.8341, 0.5924], ["N", 0.4972, 0.3319, 0.5922], ["N", 0.6665, 0.665, 0.5934], ["N", 0.833, 0.997, 0.5925], ["N", 0.6671, 0.1644, 0.5938], ["N", 0.8301, 0.4949, 0.5933], ["N", 0.999, 0.8326, 0.5923], ["N", 0.9956, 0.3319, 0.593], ["Ga", 0.1663, 0.667, 0.5506], ["Ga", 0.3338, 0.0001, 0.5509], ["Ga", 0.1665, 0.1658, 0.5506], ["Ga", 0.3342, 0.5, 0.5503], ["Ga", 0.5011, 0.8341, 0.5504], ["Ga", 0.4999, 0.3333, 0.5505], ["Ga", 0.6672, 0.6667, 0.5511], ["Ga", 0.8333, 0.9997, 0.5507], ["Ga", 0.6671, 0.1667, 0.5513], ["Ga", 0.8328, 0.4993, 0.5512], ["Ga", 0.9993, 0.8329, 0.5506], ["Ga", 0.9983, 0.3332, 0.5509], ["N", 0.0, 0.5, 0.5368], ["N", 0.1667, 0.8333, 0.5368], ["N", 0.0, 0.0, 0.5368], ["N", 0.1667, 0.3333, 0.5368], ["N", 0.3333, 0.6667, 0.5368], ["N", 0.3333, 0.1667, 0.5368], ["N", 0.5, 0.5, 0.5368], ["N", 0.6667, 0.8333, 0.5368], ["N", 0.5, 0.0, 0.5368], ["N", 0.6667, 0.3333, 0.5368], ["N", 0.8333, 0.6667, 0.5368], ["N", 0.8333, 0.1667, 0.5368], ["Ga", 0.0, 0.5, 0.4945], ["Ga", 0.1667, 0.8333, 0.4945], ["Ga", 0.0, 0.0, 0.4945], ["Ga", 0.1667, 0.3333, 0.4945], ["Ga", 0.3333, 0.6667, 0.4945], ["Ga", 0.3333, 0.1667, 0.4945], ["Ga", 0.5, 0.5, 0.4945], ["Ga", 0.6667, 0.8333, 0.4945], ["Ga", 0.5, 0.0, 0.4945], ["Ga", 0.6667, 0.3333, 0.4945], ["Ga", 0.8333, 0.6667, 0.4945], ["Ga", 0.8333, 0.1667, 0.4945], ["N", 0.1667, 0.6667, 0.4806], ["N", 0.3333, 1.0, 0.4806], ["N", 0.1667, 0.1667, 0.4806], ["N", 0.3333, 0.5, 0.4806], ["N", 0.5, 0.8333, 0.4806], ["N", 0.5, 0.3333, 0.4806], ["N", 0.6667, 0.6667, 0.4806], ["N", 0.8333, 1.0, 0.4806], ["N", 0.6667, 0.1667, 0.4806], ["N", 0.8333, 0.5, 0.4806], ["N", 0.0, 0.8333, 0.4806], ["N", 1.0, 0.3333, 0.4806], ["Ga", 0.1667, 0.6667, 0.4383], ["Ga", 0.3333, 1.0, 0.4383], ["Ga", 0.1667, 0.1667, 0.4383], ["Ga", 0.3333, 0.5, 0.4383], ["Ga", 0.5, 0.8333, 0.4383], ["Ga", 0.5, 0.3333, 0.4383], ["Ga", 0.6667, 0.6667, 0.4383], ["Ga", 0.8333, 1.0, 0.4383], ["Ga", 0.6667, 0.1667, 0.4383], ["Ga", 0.8333, 0.5, 0.4383], ["Ga", 0.0, 0.8333, 0.4383], ["Ga", 1.0, 0.3333, 0.4383], ["N", 0.0, 0.5, 0.4245], ["N", 0.1667, 0.8333, 0.4245], ["N", 0.0, 0.0, 0.4245], ["N", 0.1667, 0.3333, 0.4245], ["N", 0.3333, 0.6667, 0.4245], ["N", 0.3333, 0.1667, 0.4245], ["N", 0.5, 0.5, 0.4245], ["N", 0.6667, 0.8333, 0.4245], ["N", 0.5, 0.0, 0.4245], ["N", 0.6667, 0.3333, 0.4245], ["N", 0.8333, 0.6667, 0.4245], ["N", 0.8333, 0.1667, 0.4245], ["Ga", 0.0, 0.5, 0.3821], ["Ga", 0.1667, 0.8333, 0.3821], ["Ga", 0.0, 0.0, 0.3821], ["Ga", 0.1667, 0.3333, 0.3821], ["Ga", 0.3333, 0.6667, 0.3821], ["Ga", 0.3333, 0.1667, 0.3821], ["Ga", 0.5, 0.5, 0.3821], ["Ga", 0.6667, 0.8333, 0.3821], ["Ga", 0.5, 0.0, 0.3821], ["Ga", 0.6667, 0.3333, 0.3821], ["Ga", 0.8333, 0.6667, 0.3821], ["Ga", 0.8333, 0.1667, 0.3821], ["N", 0.1667, 0.6667, 0.3683], ["N", 0.3333, 1.0, 0.3683], ["N", 0.1667, 0.1667, 0.3683], ["N", 0.3333, 0.5, 0.3683], ["N", 0.5, 0.8333, 0.3683], ["N", 0.5, 0.3333, 0.3683], ["N", 0.6667, 0.6667, 0.3683], ["N", 0.8333, 1.0, 0.3683], ["N", 0.6667, 0.1667, 0.3683], ["N", 0.8333, 0.5, 0.3683], ["N", 0.0, 0.8333, 0.3683], ["N", 1.0, 0.3333, 0.3683], ["H", 0.3333, 1.0, 0.3462], ["H", 0.1667, 0.1667, 0.3462], ["H", 0.3333, 0.5, 0.3462], ["H", 0.5, 0.8333, 0.3462], ["H", 0.6667, 0.6667, 0.3462], ["H", 0.6667, 0.1667, 0.3462], ["H", 0.8333, 0.5, 0.3462], ["H", 0.0, 0.8333, 0.3462], ["H", 1.0, 0.3333, 0.3462], ["Ga", 0.9998, 0.5024, 0.9984], ["Ga", 0.1671, 0.8324, 0.9977], ["Ga", 0.0075, 0.0093, 0.9991], ["Ga", 0.1694, 0.3404, 0.0015], ["Ga", 0.3291, 0.6655, 0.9989], ["Ga", 0.3359, 0.1723, 0.0033], ["Ga", 0.5018, 0.497, 0.999], ["Ga", 0.6695, 0.8341, 0.9994], ["Ga", 0.5049, 0.0031, 0.0057], ["Ga", 0.6669, 0.3325, 0.0005], ["Ga", 0.8311, 0.6677, 0.9987], ["Ga", 0.8254, 0.1603, 0.9996], ["N", 0.164, 0.6672, 0.0139], ["N", 0.3341, 0.0001, 0.0136], ["N", 0.1691, 0.1718, 0.0152], ["N", 0.3397, 0.5065, 0.0139], ["N", 0.5005, 0.8329, 0.0128], ["N", 0.5025, 0.3347, 0.0155], ["N", 0.6665, 0.6659, 0.0141], ["N", 0.8374, 0.9987, 0.0136], ["N", 0.6672, 0.1687, 0.016], ["N", 0.8351, 0.5034, 0.0135], ["N", 0.0009, 0.837, 0.0118], ["N", 0.9934, 0.3322, 0.0128], ["Ga", 0.1656, 0.6664, 0.0557], ["Ga", 0.3321, 0.9993, 0.0566], ["Ga", 0.1661, 0.1672, 0.0568], ["Ga", 0.3352, 0.5013, 0.0559], ["Ga", 0.5, 0.8315, 0.0562], ["Ga", 0.5011, 0.3346, 0.0568], ["Ga", 0.6668, 0.6658, 0.0557], ["Ga", 0.8343, 0.9996, 0.0558], ["Ga", 0.6679, 0.1684, 0.0574], ["Ga", 0.8342, 0.5012, 0.0555], ["Ga", 0.9995, 0.8335, 0.055], ["Ga", 0.9984, 0.3336, 0.0555], ["N", 0.0, 0.5, 0.07], ["N", 0.1667, 0.8333, 0.07], ["N", 0.0, 0.0, 0.07], ["N", 0.1667, 0.3333, 0.07], ["N", 0.3333, 0.6667, 0.07], ["N", 0.3333, 0.1667, 0.07], ["N", 0.5, 0.5, 0.07], ["N", 0.6667, 0.8333, 0.07], ["N", 0.5, 0.0, 0.07], ["N", 0.6667, 0.3333, 0.07], ["N", 0.8333, 0.6667, 0.07], ["N", 0.8333, 0.1667, 0.07], ["Ga", 0.0, 0.5, 0.1123], ["Ga", 0.1667, 0.8333, 0.1123], ["Ga", 0.0, 0.0, 0.1123], ["Ga", 0.1667, 0.3333, 0.1123], ["Ga", 0.3333, 0.6667, 0.1123], ["Ga", 0.3333, 0.1667, 0.1123], ["Ga", 0.5, 0.5, 0.1123], ["Ga", 0.6667, 0.8333, 0.1123], ["Ga", 0.5, 0.0, 0.1123], ["Ga", 0.6667, 0.3333, 0.1123], ["Ga", 0.8333, 0.6667, 0.1123], ["Ga", 0.8333, 0.1667, 0.1123], ["N", 0.1667, 0.6667, 0.1262], ["N", 0.3333, 1.0, 0.1262], ["N", 0.1667, 0.1667, 0.1262], ["N", 0.3333, 0.5, 0.1262], ["N", 0.5, 0.8333, 0.1262], ["N", 0.5, 0.3333, 0.1262], ["N", 0.6667, 0.6667, 0.1262], ["N", 0.8333, 1.0, 0.1262], ["N", 0.6667, 0.1667, 0.1262], ["N", 0.8333, 0.5, 0.1262], ["N", 0.0, 0.8333, 0.1262], ["N", 1.0, 0.3333, 0.1262], ["Ga", 0.1667, 0.6667, 0.1685], ["Ga", 0.3333, 1.0, 0.1685], ["Ga", 0.1667, 0.1667, 0.1685], ["Ga", 0.3333, 0.5, 0.1685], ["Ga", 0.5, 0.8333, 0.1685], ["Ga", 0.5, 0.3333, 0.1685], ["Ga", 0.6667, 0.6667, 0.1685], ["Ga", 0.8333, 1.0, 0.1685], ["Ga", 0.6667, 0.1667, 0.1685], ["Ga", 0.8333, 0.5, 0.1685], ["Ga", 0.0, 0.8333, 0.1685], ["Ga", 1.0, 0.3333, 0.1685], ["N", 0.0, 0.5, 0.1824], ["N", 0.1667, 0.8333, 0.1824], ["N", 0.0, 0.0, 0.1824], ["N", 0.1667, 0.3333, 0.1824], ["N", 0.3333, 0.6667, 0.1824], ["N", 0.3333, 0.1667, 0.1824], ["N", 0.5, 0.5, 0.1824], ["N", 0.6667, 0.8333, 0.1824], ["N", 0.5, 0.0, 0.1824], ["N", 0.6667, 0.3333, 0.1824], ["N", 0.8333, 0.6667, 0.1824], ["N", 0.8333, 0.1667, 0.1824], ["Ga", 0.0, 0.5, 0.2247], ["Ga", 0.1667, 0.8333, 0.2247], ["Ga", 0.0, 0.0, 0.2247], ["Ga", 0.1667, 0.3333, 0.2247], ["Ga", 0.3333, 0.6667, 0.2247], ["Ga", 0.3333, 0.1667, 0.2247], ["Ga", 0.5, 0.5, 0.2247], ["Ga", 0.6667, 0.8333, 0.2247], ["Ga", 0.5, 0.0, 0.2247], ["Ga", 0.6667, 0.3333, 0.2247], ["Ga", 0.8333, 0.6667, 0.2247], ["Ga", 0.8333, 0.1667, 0.2247], ["N", 0.1667, 0.6667, 0.2385], ["N", 0.3333, 1.0, 0.2385], ["N", 0.1667, 0.1667, 0.2385], ["N", 0.3333, 0.5, 0.2385], ["N", 0.5, 0.8333, 0.2385], ["N", 0.5, 0.3333, 0.2385], ["N", 0.6667, 0.6667, 0.2385], ["N", 0.8333, 1.0, 0.2385], ["N", 0.6667, 0.1667, 0.2385], ["N", 0.8333, 0.5, 0.2385], ["N", 0.0, 0.8333, 0.2385], ["N", 1.0, 0.3333, 0.2385], ["H", 0.3333, 1.0, 0.2606], ["H", 0.1667, 0.1667, 0.2606], ["H", 0.3333, 0.5, 0.2606], ["H", 0.5, 0.8333, 0.2606], ["H", 0.6667, 0.6667, 0.2606], ["H", 0.6667, 0.1667, 0.2606], ["H", 0.8333, 0.5, 0.2606], ["H", 0.0, 0.8333, 0.2606], ["H", 1.0, 0.3333, 0.2606], ["Ta", 0.4855, 0.3319, 0.6678], ["N", 0.8246, 0.3147, 0.873], ["O", 0.3832, 0.078, 0.9203], ["O", 0.3087, 0.1796, 0.8565], ["Ta", 0.8543, 0.0055, 0.6732], ["O", 0.8317, 0.4745, 0.812], ["O", 0.8867, 0.2942, 0.7315], ["O", 0.7411, 0.079, 0.9658], ["O", 0.6919, 0.6728, 0.8973], ["O", 0.4884, 0.0539, 0.8647], ["O", 0.3843, 0.8155, 0.7], ["Al", 0.3525, 0.7957, 0.7375], ["N", 0.1846, 0.8763, 0.8517], ["N", 0.51, 0.7658, 0.8681], ["Ta", 0.1966, 0.0111, 0.9384], ["O", 0.2522, 0.866, 0.7484], ["Al", 0.1712, 0.7648, 0.8199], ["O", 0.1608, 0.3507, 0.6437], ["Al", 0.1613, 0.0083, 0.6617], ["O", 0.6256, 0.3895, 0.8497], ["O", 0.3602, 0.8795, 0.8127], ["O", 0.7398, 0.6362, 0.7958], ["O", 0.9025, 0.8922, 0.8639], ["Al", 0.8919, 0.6256, 0.7834], ["O", 0.5251, 0.7211, 0.8024], ["Al", 0.7633, 0.0737, 0.9295], ["O", 0.972, 0.5225, 0.7693], ["O", 0.333, 0.6267, 0.7462], ["O", 0.8958, 0.7038, 0.7492], ["O", 0.8316, 0.121, 0.6463], ["Ta", 0.5267, 0.892, 0.7973], ["O", 0.3346, 0.3221, 0.6954], ["Al", 0.6766, 0.1279, 0.8713], ["O", 0.1551, 0.0243, 0.6994], ["Ta", 0.0004, 0.3396, 0.8857], ["Ta", 0.6235, 0.3726, 0.8088], ["O", 0.9724, 0.1476, 0.6971], ["O", 0.497, 0.6427, 0.6984], ["N", 0.9515, 0.0168, 0.8074], ["Al", 0.6698, 0.7737, 0.7128], ["O", 0.1871, 0.2151, 0.91], ["N", 0.6691, 0.3669, 0.7641], ["O", 0.0361, 0.725, 0.6972], ["Al", 0.8191, 0.4935, 0.945], ["O", 0.4725, 0.3511, 0.9029], ["O", 0.0937, 0.9848, 0.7538], ["Ta", 0.3598, 0.6208, 0.8896], ["N", 0.6743, 0.3271, 0.9603], ["O", 0.7323, 0.4532, 0.9121], ["N", 0.1702, 0.8504, 0.9569], ["Al", 0.5313, 0.3395, 0.7389], ["O", 0.3651, 0.178, 0.7416], ["Al", 0.0039, 0.6827, 0.661], ["O", 0.2851, 0.6712, 0.9612], ["O", 0.3325, 0.7986, 0.9078], ["Ta", 0.5116, 0.3031, 0.939], ["O", 0.6062, 0.2966, 0.6452], ["Ta", 0.8894, 0.1231, 0.8235], ["Ta", 0.1642, 0.6663, 0.932], ["Al", 0.2286, 0.1834, 0.7202], ["O", 0.0352, 0.7782, 0.8001], ["O", 0.0633, 0.0667, 0.9591], ["O", 0.6262, 0.0686, 0.9083], ["O", 0.174, 0.3687, 0.9636], ["Ta", 0.9848, 0.0587, 0.892], ["O", 0.4522, 0.6168, 0.9219], ["Ta", 0.3474, 0.0599, 0.8367], ["O", 0.9897, 0.5324, 0.9574], ["O", 0.4926, 0.9634, 0.6468], ["N", 0.0357, 0.5398, 0.6481], ["N", 0.0209, 0.202, 0.8619], ["Al", 0.1022, 0.2339, 0.9411], ["O", 0.0398, 0.7009, 0.9082], ["Al", 0.0528, 0.948, 0.7925], ["O", 0.4738, 0.4673, 0.7462], ["Ta", 0.5767, 0.6092, 0.7798], ["O", 0.698, 0.0461, 0.8036], ["O", 0.5056, 0.9, 0.7588], ["O", 0.3533, 0.667, 0.6461], ["O", 0.1272, 0.5944, 0.8233], ["O", 0.7407, 0.0224, 0.856], ["Al", 0.4421, 0.9789, 0.9011], ["O", 0.3177, 0.1569, 0.6481], ["Al", 0.3239, 0.3039, 0.8826], ["O", 0.2434, 0.0385, 0.7991], ["Al", 0.9872, 0.4649, 0.8052], ["N", 0.518, 0.4671, 0.9583], ["O", 0.6637, 0.8359, 0.647], ["Al", 0.0331, 0.2984, 0.7191], ["N", 0.9494, 0.2073, 0.9182], ["Ta", 0.0185, 0.7951, 0.8758], ["O", 0.0048, 0.0021, 0.6475], ["O", 0.4897, 0.4265, 0.8003], ["Al", 0.2719, 0.02, 0.761], ["Al", 0.7628, 0.4521, 0.8744], ["O", 0.8832, 0.6227, 0.8622], ["O", 0.3436, 0.1825, 0.963], ["Ta", 0.7007, 0.828, 0.8763], ["Ta", 0.6307, 0.6398, 0.9373], ["O", 0.1766, 0.296, 0.7372], ["O", 0.8526, 0.6609, 0.646], ["N", 0.7883, 0.9444, 0.9091], ["N", 0.146, 0.5228, 0.9028], ["N", 0.8509, 0.8458, 0.7002], ["Ta", 0.5019, 0.8325, 0.6696], ["O", 0.6527, 0.7827, 0.961], ["O", 0.963, 0.2982, 0.8055], ["N", 0.0788, 0.9537, 0.9046], ["O", 0.5863, 0.3661, 0.7023], ["N", 0.1676, 0.4675, 0.701], ["Ta", 0.1788, 0.507, 0.6614], ["Ta", 0.3422, 0.499, 0.7214], ["O", 0.5121, 0.1736, 0.8123], ["O", 0.3225, 0.454, 0.8716], ["O", 0.651, 0.7376, 0.7494], ["O", 0.1473, 0.8524, 0.6464], ["Ta", 0.9935, 0.8338, 0.7212], ["Al", 0.8308, 0.3824, 0.7515], ["O", 0.6671, 0.9247, 0.6961], ["O", 0.4984, 0.4791, 0.6466], ["O", 0.8046, 0.6415, 0.958]]}, "definitions": "The barrier for holes is the channel's valence edge less the insulator's, and that for electrons is the insulator's conduction edge less the channel's. By our own rule, the glass's valence edge passes over one filled level for every 20 anions, which in oxides usually puts it 0.2 to 0.7 eV under the highest, and with nitrogen can put it further. Its conduction edge passes over up to as many empty levels that are spread over fewer than ten atoms.", "notes_on_the_results": {"known_limit": "Against 12 measured cases on GaN and SiC, ten of this method's conduction edges were within about 0.8 eV, as often high as low. MgO's was about 3 eV too low, and that of an oxide of Al and Ti 1.5 eV too high. So a change in the barrier for electrons between insulators was no better than predicting none. "}, "run_times": ["r²SCAN and HSE06 on the channel's crystal (4 atoms): 11 s on 16 vCPUs (Intel Xeon).", "melt, quench and vibrations of the glass with PET-MAD, 6 runs (107 atoms): 2,196 to 2,547 s each on 4 vCPUs (AMD EPYC).", "r²SCAN relaxation of the glass in the DFT code, 6 runs (107 atoms): 166 to 390 s each on 16 vCPUs (AMD EPYC, Intel Xeon).", "levels of the glass in the DFT code, once with HSE06 and twice with dielectric-dependent PBE0, 6 runs (107 atoms): 155 to 775 s each on 16 vCPUs (AMD EPYC, Intel Xeon).", "melt and quench of the insulator on the channel with PET-MAD, 10 runs (289 atoms): 1,052 to 3,709 s each on 16 vCPUs (AMD EPYC, Intel Xeon).", "r²SCAN relaxation of the stack in the DFT code, 10 runs (379 atoms): 379 to 1,660 s each on 16 vCPUs (AMD EPYC, Intel Xeon)."]}